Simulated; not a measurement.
{"property": "capture of carriers at a defect's level", "host": "monoclinic HfO₂", "formula": "HfO2", "space_group": "P2_1/c", "defect": "Ca on a site of Hf next to Nb on a site of Hf", "symbol": "Ca_Hf–Nb_Hf", "level": "(+1/0)", "method": "Every value is calculated by DFT, and not measured, in our plane-wave PAW DFT code. Each is under its method's name: the screened hybrid HSE06; DD-r²SCAN, which is r²SCAN with a share of 1/ε∞ = 0.22 of unscreened exact exchange; the middle-range hybrid HISS; or plain r²SCAN, whose gap is too narrow. The cell has 144 sites, on r²SCAN's lattice, with one mean-value k-point and smooth cutoffs centred on 510 eV (HSE06 and HISS) and 540 eV (DD-r²SCAN and r²SCAN). Each charge's start came from a search of many sites, shapes and spins in r²SCAN and HSE06, on an earlier build. HSE06 relaxed those starts. To find two states that a downhill path joins, one charge's structure is then given the other charge and relaxed. Each method relaxed both states at those spins, and followed each along the line through the minima, with closed shells kept unpolarised. Lower electronic states were searched for at both minima's structures, and not at the other points. The points take a looser SCF tolerance than the default, which moved a test's energy by under 0.2 meV. Where the carrier leaves its orbital on the defect, the difference of the two curves is extended as a straight line. Levels have Kumagai and Oba's correction (Phys. Rev. B 89, 195205), and count from that method's own band edges. The ions beyond the cell are added, as a second vibration that a point charge displaces, to the relaxation energies, Huang–Rhys factors, light, barriers and cross-sections. Cross-sections follow Alkauskas, Yan and Van de Walle (Phys. Rev. B 90, 075202), on each method's anharmonic curves. All take HSE06's electron–phonon coupling with the bands within 26 meV of the edge, uncorrected for the cell's charge, and a point charge's Sommerfeld factor at HSE06's harmonic mean mass. That analysis is by our own code. There is no spin–orbit coupling, dispersion term, vibrational entropy or narrowing of the gap by vibrations.", "lab_check": {"result": "This kind missed most of the marks that were set before it was compared with measurements. Only its levels passed. The figures are HSE06's, mostly for Si, Ge and GaN, and no gate oxide or silicon nitride was checked.", "levels": "Passed in HSE06 and DD-r²SCAN, and missed in the other two. 55 of 57 were found, and missed by 0.13 eV on average (10% of the gap), and by up to 0.67. DD-r²SCAN's missed by 0.13, HISS's by 0.18 and r²SCAN's by 0.28. Differences within a host missed by 0.14 eV, which is 90% of their mean size, though those over 0.2 eV had the right sign in 93% of pairs. The only three in oxides (Ga₂O₃ and ZnO) were all about 0.4 eV too shallow (34 to 71% of their depth). HSE06's gaps of GaN and AlN are 8% too narrow, and the other hybrids' 5 to 16% too wide. Oxides' gaps may be further off.", "relaxation_energies": "Missed. 20 were too large by 0.17 eV on average (53% of the measured mean), as an offset and not a factor, and the other hybrids' were larger still. In GaN about 0.07 eV of that comes from how the measured ones are defined. Changes within a host were good to 28%, and those over 0.1 eV had the right sign in 96% of pairs. Ten phonon energies were 37% too low, largely as they leave out the ions beyond the cell.", "light": "Missed. All 16 energies were too low, by 0.45 eV on average (17%; DD-r²SCAN's missed by 12% and HISS's by 11%) and by up to 1.3 in ZnO, though changes over 0.2 eV within a host all had the right sign. Ten widths in GaN were within 11% on average, but their order was unreliable.", "cross_sections": "Missed badly. 30 of 44 got a value. The 16 that release under three times their relaxation energy were off by a median factor of 10, and by up to 10⁵. The other 14 were off by a median factor of about 6,000, and by up to 10¹⁰ or more, nearly all too low, as were all 7 at attractive centres.", "barriers": "Missed. The cross-sections' own had a value for only 11, which missed by 0.02 eV on average, or as much as their size. Of the 16 classical barriers on the curves, 8 were under 0.1 eV, and the rest were 0.12 to 2.3 eV. So a high barrier or a small cross-section here doesn't show that the real capture is slow."}, "known_error": "A random sample, of 69 levels of 25 defects, was repeated in HSE06 in a cell about twice as large, at one k-point. In gaps over 2 eV the levels moved by 0.3% of the gap on average, the relaxation energies by 1.5% of their mean and the barriers by 5% of theirs. In narrower gaps those were 1.3%, 7% and 27%, the last mostly in a few cases. Cross-sections typically moved under twofold, but at worst by over 10⁵ (in Ge). By the later, fuller set of those repeats, about one in nine distances between the minima, and one in seven Huang–Rhys factors, moved by 10% or more. Searching 26 crossings in all coordinates changed their barriers by about 20% of their mean, and lowered 5 by over 0.1 eV. In a small cell, VASP's HSE06 repeated 172 sums of the two relaxation energies to 0.3% of their mean in the wider gaps, and to 0.5% in the narrower. In one more it ended in another electronic state, and was 55% higher. A barrier that rests on an extended curve is rough. Searching 61 defects again, with three times the random moves, found a lower state at 7 of their 183 stable charges (4%).", "definitions": "Q is the mass-weighted distance along the straight line from the higher charge's minimum (x = 0) to the lower's (x = 1). A charge's relaxation energy is its energy at the other's structure above its own minimum. Its phonon energy is from the cell's curvature along Q about that minimum, and its Huang–Rhys factor counts the phonons in its relaxation. A barrier on the curves is the least classical energy at which the two states meet, with the carrier at its band's edge. Tunnelling or a crossing off the line can make a real activation energy far lower, and a repulsive centre's field adds to it. Marcus's is (released − λ)²/4λ, for the mean relaxation energy λ, where the two are within twofold. A capture is inverted if it releases more than the final charge's relaxation energy. Light's energies are vertical ones, between the level and that band's edge. They're given where they lie in the gap and both charges keep the carrier on the defect, and don't show that it glows. A width is at half height, for a Gaussian. It takes one vibration along the line for all those in the cell, and so is narrower than they would give wherever soft and stiff ones both take part. A cross-section is for direct capture by many phonons alone, into one final structure, and is the coefficient over √(3kT/m), with the density-of-states mass. It leaves out capture through excited or hydrogen-like states, other vibrations, Auger capture and light, so a real one can be far larger. The carrier is taken to be in its band, though many oxides trap holes by themselves. A host's atom between the sites, with an empty site beside it, has sometimes just swung aside by about 1 Å, with its bonds whole. A small v is a vacancy.", "notes_with_values_in_HSE06_unless_they_name_another_method": ["In this host HSE06 traps a hole with no defect, about 0.11 eV from its band's edge. So a defect binds one only by as much as its level is deeper than that.", "Some of these results are doubtful; see the notes after them."], "band_gap_eV": {"HSE06": 5.72, "DD-r²SCAN": 6.58, "HISS": 6.58, "r²SCAN": 4.59}, "level_above_valence_band_eV": {"HSE06": 0.34, "DD-r²SCAN": 0.82, "HISS": 0.84}, "distance_between_the_minima_u½Å": {"HSE06": 3.2, "DD-r²SCAN": 3.39, "HISS": 3.55}, "longest_move_of_an_atom_Å": {"HSE06": 0.14, "DD-r²SCAN": 0.15, "HISS": 0.16}, "part_of_each_relaxation_energy_from_ions_beyond_the_cell_eV": 0.28, "states": [{"charge": 1, "net_spin_μB": 0, "structure_in_HSE06": "One Ca lies on a 7-fold site of Hf, with 7 O at 2.20 to 2.40 Å. One Nb lies on a 7-fold site of Hf, with 7 O at 1.86 to 2.30 Å. Those two atoms are 3.29 Å apart.", "relaxation_is_a_rough_one_from_an_extended_curve_in": "HSE06, DD-r²SCAN and HISS", "relaxation_energy_eV": {"HSE06": 1.0, "DD-r²SCAN": 1.06, "HISS": 1.32}, "phonon_energy_meV": {"HSE06": 25, "DD-r²SCAN": 26, "HISS": 27}, "Huang_Rhys_factor": {"HSE06": 32.0, "DD-r²SCAN": 33.0, "HISS": 42.0}}, {"charge": 0, "net_spin_μB": 1, "structure_in_HSE06": "One Ca lies on a 7-fold site of Hf, with 7 O at 2.20 to 2.39 Å. One Nb lies on a 7-fold site of Hf, with 7 O at 1.86 to 2.31 Å. Those two atoms are 3.28 Å apart.", "relaxation_energy_eV": {"HSE06": 1.25, "DD-r²SCAN": 1.36, "HISS": 1.47}, "phonon_energy_meV": {"HSE06": 29, "DD-r²SCAN": 29, "HISS": 29}, "Huang_Rhys_factor": {"HSE06": 37.0, "DD-r²SCAN": 41.0, "HISS": 44.0}}], "electron_capture": {"reaction": "Ca_Hf–Nb_Hf(+1) + e⁻ → Ca_Hf–Nb_Hf(0)", "centre": "attractive", "energy_released_eV": {"HSE06": 5.38, "DD-r²SCAN": 5.76, "HISS": 5.73}, "barrier_rests_on_an_extended_curve_in": "HSE06, DD-r²SCAN and HISS", "barrier_on_the_curves_eV": {"HSE06": "over 2.5", "DD-r²SCAN": "over 2.5", "HISS": "over 2.5"}, "Marcus's_barrier_eV": {"HSE06": "over 2.5", "DD-r²SCAN": "over 2.5", "HISS": "over 2.5"}, "emitted_light_eV": {"HSE06": 4.13, "DD-r²SCAN": 4.4, "HISS": 4.27}, "its_width_at_0_K_eV": {"HSE06": 0.54, "DD-r²SCAN": 0.55, "HISS": 0.56}, "doubts_on_the_cross_section": "In HSE06 the capture releases over three times its relaxation energy, where one vibration gives far too little, and other routes usually take over. An attractive centre often captures much faster through its hydrogen-like states.", "direct_multiphonon_cross_section_at_300_K_cm²": {"HSE06": "under 1e-24", "DD-r²SCAN": "under 1e-24", "HISS": "under 1e-24"}, "in_HSE06": {"coupling_eV_per_u½Å": 0.017, "coupling_taken_at": "Ca_Hf–Nb_Hf(+1)", "Sommerfeld_factor_at_300_K": 10.0}}, "hole_capture": {"reaction": "Ca_Hf–Nb_Hf(0) + h⁺ → Ca_Hf–Nb_Hf(+1)", "centre": "neutral", "energy_released_eV": {"HSE06": 0.34, "DD-r²SCAN": 0.82, "HISS": 0.84}, "barrier_rests_on_an_extended_curve_in": "HSE06, DD-r²SCAN and HISS", "barrier_on_the_curves_eV": {"DD-r²SCAN": 0.02, "HISS": 0.05}, "Marcus's_barrier_eV": {"HSE06": 0.14, "DD-r²SCAN": 0.03, "HISS": 0.05}, "absorbed_light_that_frees_the_carrier_eV": {"HSE06": 1.59, "DD-r²SCAN": 2.18, "HISS": 2.31}, "doubts_on_the_cross_section": "A value over 1.4e-14 cm² passes what s-wave scattering allows at 300 K, so it only shows that the capture is very fast.", "direct_multiphonon_cross_section_at_300_K_cm²": {"HSE06": 1.8e-15, "DD-r²SCAN": 1e-13, "HISS": 2.9e-14}, "its_range_among_the_hybrids_in_decades": 1.7, "in_HSE06": {"coupling_eV_per_u½Å": 0.066, "coupling_taken_at": "Ca_Hf–Nb_Hf(+1)", "Sommerfeld_factor_at_300_K": 1.0, "coefficient_at_300_K_cm³_per_s": 1.2e-08, "cross_section_cm²": {"150 K": 3.6e-16, "450 K": 3.8e-15}, "its_activation_energy_near_300_K_eV": 0.06}}, "agreement_between_methods": {"the_level_lies": {"in the gap's lower half": "HSE06, DD-r²SCAN and HISS"}, "the_lower_barrier_on_the_curves_is": {"the hole's": "HSE06, DD-r²SCAN and HISS"}, "the_electron's_capture_is": {"inverted": "HSE06, DD-r²SCAN and HISS"}, "the_hole's_capture_is": {"not inverted": "HSE06, DD-r²SCAN and HISS"}, "range_of_λ_among_the_hybrids_as_percent_of_its_mean": 21}, "atoms_in_HSE06": {"orbital_that_takes_the_carrier": "By Löwdin's projections at x = 0.5 and one k-point, which can make like atoms differ, it has 55% on O14 (mostly p), 6% on O16 (mostly p), 6% on O19 (mostly p), 5% on O8 (mostly p) and 5% on O13 (mostly p), and 15% on the half of the atoms that is furthest from the defect.", "bonds_and_near_distances_that_change_most_Å_from_+1_to_0": ["Hf1–O14 2.287 → 2.157", "Hf2–O14 2.188 → 2.059", "Hf2–O15 2.156 → 2.283", "O14–Hf3 2.136 → 2.017", "O18–Hf3 2.159 → 2.243", "Hf3–O20 2.085 → 2.167"], "columns": "atom | place at x = 0, in Å from the defect's middle | move to x = 1, in Å | moments at x = 0 and 1, in μB | Bader charges likewise", "nearest_atoms": ["Ca1 | -1.22 0.16 -1.09 | 0.01 0.01 0.02 | 0.01 0.01 | 1.60 1.59", "Nb1 | 1.22 -0.16 1.09 | 0.00 -0.01 0.00 | 0.00 0.00 | 2.93 2.92", "O1 | -0.28 0.93 0.98 | 0.00 -0.01 0.01 | 0.00 0.00 | -1.22 -1.23", "O2 | 0.14 -1.62 1.77 | 0.00 0.00 0.00 | 0.00 0.00 | -1.29 -1.29", "O3 | 0.75 -0.73 -0.70 | 0.01 0.00 0.00 | 0.01 0.01 | -1.27 -1.28", "O4 | 1.96 1.27 2.47 | 0.00 0.00 0.00 | 0.00 0.00 | -1.37 -1.37", "O5 | 2.92 -1.24 0.18 | 0.01 0.00 0.00 | 0.00 0.00 | -1.38 -1.38", "O6 | 2.39 -1.17 2.71 | 0.00 0.00 0.00 | 0.00 0.00 | -1.38 -1.38", "O7 | 0.06 1.93 -1.75 | -0.01 0.01 0.00 | 0.79 0.78 | -0.82 -0.83", "O8 | -2.02 -1.31 -2.64 | 0.11 0.02 0.05 | -0.06 0.00 | -1.37 -1.40", "O9 | -2.36 -1.38 0.17 | 0.00 0.01 0.00 | 0.00 0.00 | -1.39 -1.39", "O10 | 2.40 1.43 -0.09 | 0.00 0.00 -0.01 | 0.00 0.00 | -1.39 -1.39", "O11 | -2.78 1.47 0.00 | -0.01 0.01 0.01 | 0.00 0.00 | -1.41 -1.41", "O12 | -2.30 1.43 -2.81 | -0.03 -0.02 0.01 | 0.00 0.00 | -1.40 -1.40", "Hf1 | -3.41 -2.35 -1.45 | 0.00 0.04 -0.07 | 0.00 0.00 | 2.77 2.77", "Hf2 | -2.88 -0.04 -4.16 | -0.07 -0.10 0.05 | 0.00 0.00 | 2.77 2.77", "O13 | -4.57 -0.80 -0.82 | 0.00 0.01 0.03 | -0.03 0.00 | -1.34 -1.36", "O14 | -4.28 -1.54 -3.40 | 0.08 -0.08 0.00 | -0.74 0.00 | -0.86 -1.36", "O15 | -1.84 1.42 -5.36 | 0.00 0.00 0.01 | 0.00 0.00 | -1.40 -1.41", "O16 | -4.68 0.91 -4.39 | 0.00 0.04 -0.03 | -0.04 0.00 | -1.34 -1.36", "O17 | -3.70 -0.82 -5.98 | 0.00 0.01 -0.03 | -0.02 0.00 | -1.35 -1.36", "O18 | -7.00 -3.79 -5.32 | 0.02 0.02 0.00 | 0.00 0.00 | -1.40 -1.41", "Hf3 | -5.97 -2.81 -3.70 | 0.12 0.07 0.02 | -0.01 0.00 | 2.76 2.77", "O19 | -4.64 -4.17 -4.42 | -0.02 -0.07 0.00 | -0.03 0.00 | -1.35 -1.36", "O20 | -7.45 -3.89 -2.71 | 0.03 0.02 0.00 | 0.00 0.00 | -1.40 -1.41"]}, "curves_in_HSE06": {"columns": "x | Q in u½Å | the cell's energy in eV above its own minimum, of Ca_Hf–Nb_Hf(+1) | of Ca_Hf–Nb_Hf(0). Brackets mark a point that the curve leaves out, as one charge's electrons are changing their state there or before it, and a dash one that wasn't obtained.", "points": ["-1.74 | -5.58 | 2.603 | (3.821)", "-1.29 | -4.12 | 1.403 | (2.639)", "-0.85 | -2.73 | 0.607 | (1.860)", "-0.44 | -1.40 | 0.157 | (1.427)", "0.00 | 0.00 | 0.000 | 0.969", "0.25 | 0.80 | 0.047 | 0.553", "0.50 | 1.60 | 0.172 | 0.249", "0.75 | 2.40 | (0.317) | 0.063", "1.00 | 3.20 | (0.377) | 0.000", "1.37 | 4.39 | (0.522) | 0.147", "1.75 | 5.60 | (0.960) | 0.610", "2.13 | 6.80 | (1.732) | 1.411", "2.51 | 8.03 | (2.900) | 2.612"]}, "host_crystal": {"primitive_cell_Å": ["5.1136 0.0000 -0.0068", "0.0000 5.1816 0.0000", "-0.8647 0.0000 5.2237"], "supercell_matrix": [[-1, 2, -1], [1, 2, 1], [2, -1, -1]], "nearest_image_Å": 12.4, "means_over_directions_in_r²SCAN": {"optical_permittivity": 4.55, "static_permittivity": 17.6, "mean_longitudinal_optical_phonon_meV": 83}, "masses_of_one_band_and_valley_in_HSE06": {"electron": {"density_of_states": 1.6, "harmonic_mean": 1.3}, "hole": {"density_of_states": 3.1, "harmonic_mean": 2.7}}}, "notes_on_the_results": {"notes_with_values_in_HSE06_unless_they_name_another_method": ["This Ca_Hf–Nb_Hf(+1) lies 0.89 eV above the lowest that was found at that charge, and so is metastable. The level between the two charges' lowest states is at 1.23 eV from the valence band's edge.", "Ca_Hf–Nb_Hf(+1) has opposed moments, and may be a broken-symmetry stand-in for its true spin state.", "Ca_Hf–Nb_Hf(0) is never the lowest charge (a negative U), by at least 0.26 eV: +1 and -1 are equal at 0.97 eV from the valence band's edge.", "In HSE06, DD-r²SCAN and HISS Ca_Hf–Nb_Hf(0) changes its electronic state on the way to the conduction band, probably as its remaining hole hops to the carrier's atom. Its curve is extended from before that change.", "In r²SCAN a carrier spread over the cell on relaxing, so there are no values.", "With no defect, this host traps two holes in HSE06 as an O–O bond, and this level is little deeper than that, if at all. "]}, "run_times": ["HSE06 relaxation and search for lower electronic states in our DFT code, 4 runs (144 atoms): 36 to 94 s each on one H100.", "HSE06 in our DFT code: both charges' relaxations, the points of both curves, and the searches for lower electronic states (144 atoms): 423 s on one H100.", "HSE06 relaxation of the perfect supercell, and band edges in the primitive cell, in our DFT code (144 atoms): 19 s on one H200.", "HSE06 electron–phonon couplings with the band edges in our DFT code (144 atoms): 133 s on one H100.", "DD-r²SCAN in our DFT code: both charges' relaxations, the points of both curves, and the searches for lower electronic states (144 atoms): 533 s on one H100.", "DD-r²SCAN relaxation of the perfect supercell, and band edges in the primitive cell, in our DFT code (144 atoms): 17 s on one H200.", "HISS in our DFT code: both charges' relaxations, the points of both curves, and the searches for lower electronic states (144 atoms): 489 s on one H100.", "HISS relaxation of the perfect supercell, and band edges in the primitive cell, in our DFT code (144 atoms): 49 s on one H200.", "r²SCAN in our DFT code: both charges' relaxations, the points of both curves, and the searches for lower electronic states (144 atoms): 1,546 s on 32 vCPUs (AMD EPYC 9755).", "r²SCAN relaxation of the perfect supercell, and band edges in the primitive cell, in our DFT code (144 atoms): 20 s on 32 vCPUs (AMD EPYC)."]}